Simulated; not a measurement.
{"formula": "MgCu2", "space_group": "Fd-3m", "property": "relaxed structure and ground state", "method": {"name": "PBE", "program": "VASP 6.6.1", "in_general": "The crystal is relaxed with density functional theory in VASP, a plane-wave PAW code, using PBE, a GGA functional, with spin. DFT starts from a learned potential's guess (PET-MAD or PET-OMat) where that lies near the starting structure, and from the starting structure too where the guess goes far. A few collinear magnetic orders are tried wherever a moment survives, and the relaxation keeps the starting symmetry unless such an order lowers it. All this is at 0 K, for perfectly ordered crystals, without zero-point energy, spin–orbit coupling, a Hubbard U or long-range dispersion forces. VASP gives the energies, forces and stresses, and our own optimiser moves the atoms and the cell, with the stress corrected for the finite cutoff."}, "values": {"volume_Å3_per_atom": 14.63, "density_g_per_cm3": 5.73, "formation_energy_eV_per_atom": -0.149, "band_gap_eV": 0.0, "magnetic_order": "none"}, "structure": {"origin_choice": 2, "cell": {"a": 7.055}, "sites": [["Mg", "8a", 0.125, 0.125, 0.125], ["Cu", "16d", 0.5, 0.5, 0.5]], "relaxed_in": "PBE", "starting_structure": "a measured one from the Crystallography Open Database", "before_relaxation": {"space_group": "Fd-3m", "origin_choice": 2, "cell": {"a": 7.021}, "sites": [["Mg", "8a", 0.125, 0.125, 0.125], ["Cu", "16d", 0.5, 0.5, 0.5]]}}, "measured": ["Measured at an unlisted temperature: a = 7.021 Å (Zeitschrift für Metallkunde 43, 396, 1952; COD 1524810). The relaxed volume is 1.5% larger."], "notes_on_the_results": {"notes": ["Relaxed MgCu₂: space group Fd-3m, 6 atoms in the primitive cell, 14.63 Å³ per atom, 5.73 g/cm³", "Neighbours: Mg has 12 Cu at 2.92 Å and 4 Mg at 3.05 Å. Cu has 6 Cu at 2.49 Å and 6 Mg at 2.92 Å [icosahedron].", "Formation energy: −0.149 eV per atom, from hcp Mg (space group P6_3/mmc) and fcc Cu (space group Fm-3m).", "Magnetism: no moments. No lower state came from starting with parallel spins.", "Band gap (PBE): none, so it is a metal. The density of states at the Fermi level, averaged over about 0.1 eV, is 0.39 per eV per atom."]}, "run_times": {"this_calculation": ["VASP, PBE single point, 4 runs (6 atoms): from 9 s (7×7×7 k-mesh, light settings) to 20 s (7×7×7 k-mesh, spin-polarised, light settings) on 16 vCPUs, summing to 61 s.", "The learned potential PET-OMat, finite-difference Hessian to precondition DFT's relaxation (6 atoms): 8 s on 4 vCPUs (Intel Xeon).", "VASP, PBE relaxation (6 atoms, 6×6×6 k-mesh, 3 steps): 32 s on 16 vCPUs (AMD EPYC).", "VASP, PBE single point with band energies (6 atoms, 8×8×8 k-mesh, bands at 68 k-points): 23 s on 16 vCPUs (AMD EPYC).", "Together these used 31 vCPU-minutes."]}}